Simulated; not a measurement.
{"formula": "Sc8IrIn2", "space_group": "Immm", "property": "electric field gradients and quadrupole couplings", "method": {"name": "r²SCAN", "program": "dft", "known_error": "These runs use the DFT code's usual PAW data, as the ground state did."}, "notes": ["The gradients are for atoms at rest. Vzz is the tensor's principal value of largest size. A coupling is the size of eQVzz/h, for the isotope's tabulated quadrupole moment Q (Stone, IAEA, INDC(NDS)-0833, 2021). A site's number counts its element's sites in the structure's order.", "Spin–orbit coupling is left out, which can move the gradients at and beside Ir and In. In our tests it moved some heavy elements' by next to nothing, and Bi's in Bi₂Se₃ by over half.", "The gradients are those of the magnetic state, whose order, uneven filling of the orbitals or slight distortion can give a site a gradient or an asymmetry that the structure's symmetry forbids. Where it makes a site's atoms differ, the largest is given. An NQR line leaves out the hyperfine field of that order, which would split it.", "The remaining notes are on the crystal's structure and ground state.", "r²SCAN can give a metal moments that are too large, or that the real one lacks, and can choose the wrong order."], "caution": "Some of these results are doubtful; see the notes after them.", "values": {"sites": {"Sc1": {"Vzz_1e21_V_per_m2": 0.97, "asymmetry": 0.96, "isotope": "45Sc", "quadrupole_coupling_size_MHz": 5.18, "highest_NQR_line_MHz": 1.0}, "Sc2": {"Vzz_1e21_V_per_m2": -0.87, "asymmetry": 0.83, "isotope": "45Sc", "quadrupole_coupling_size_MHz": 4.6, "highest_NQR_line_MHz": 0.913}, "Sc3": {"Vzz_1e21_V_per_m2": -3.83, "asymmetry": 0.59, "isotope": "45Sc", "quadrupole_coupling_size_MHz": 20.4, "highest_NQR_line_MHz": 4.21}, "Ir": {"Vzz_1e21_V_per_m2": -25.0, "asymmetry": 0.72, "Vzz_axis": "along a", "isotope": "191Ir", "quadrupole_coupling_size_MHz": 494, "highest_NQR_line_MHz": 267}, "In": {"Vzz_1e21_V_per_m2": -4.9, "asymmetry": 0.33, "isotope": "115In", "quadrupole_coupling_size_MHz": 91.4, "highest_NQR_line_MHz": 15.1}}}, "structure": {"cell": {"a": 5.048, "b": 6.605, "c": 14.847}, "sites": [["Sc", "4g", 0, 0.2456, 0], ["Sc", "4i", 0, 0, 0.1866], ["Sc", "8l", 0, 0.2379, 0.3706], ["Ir", "2b", 0, 0.5, 0.5], ["In", "4j", 0.5, 0, 0.3143]], "relaxed_in": "r²SCAN", "starting_structure": "a calculated one from the Alexandria database"}, "ground_state": {"method": "r²SCAN", "program": "dft", "energy_above_hull_meV_per_atom": 60, "magnetic_order": "ferromagnetic"}, "notes_on_the_results": {"notes": ["By Löwdin's projections in the DFT code, Ir's d orbitals hold 8.07 electrons, and dxy + dx²−y² − (dxz + dyz)/2 − dz² is 0.00, with z along the axis of Vzz. These counts move charge from anions to cations, so they compare only between sites with like neighbours, and to about 0.03 electron. A positive imbalance makes Vzz more positive, but uneven p orbitals, which aren't counted, often outweigh it.", "The gradient at Ir is less sure than the known error says.", "At Sc1, Sc2, Sc3 and In, a coarser mesh of k-points may change the gradient by up to a quarter, or by 0.04 × 10²¹ V/m² where it is small.", "Where the asymmetry is near 1, Vzz's sign and axis say little."]}, "run_times": {"this_property": ["r²SCAN single point with electric field gradients (11 atoms, 960 k-points, spin-polarised): 1.8 min on 16 vCPUs (Intel Xeon).", "r²SCAN single point with electric field gradients on a coarser k-mesh as a check (11 atoms, 432 k-points, spin-polarised): 4.5 min on 4 vCPUs (Intel Xeon).", "r²SCAN single point (11 atoms, 480 k-points, spin-polarised): 61 s on 16 vCPUs (AMD EPYC).", "Together these used 63 vCPU-minutes."]}}